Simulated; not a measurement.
{"formula": "K3Bi2InS6", "space_group": "C2/m", "property": "Bader charges", "method": {"name": "r²SCAN+rVV10, with Bader's analysis of the density", "program": "our DFT code", "known_error": "In our tests on over 100 crystals, our DFT code's and VASP's mean charges of an element differed by 0.01 e in the median, and by about 0.3 e at most, in perchlorates, where our DFT code's match a calculation with all the electrons."}, "notes": ["A Bader charge is not an oxidation state: in a salt it's usually smaller, and in an alloy it also counts how the atoms share the space.", "Our own script averages the atoms' charges, and gives any maximum of the density on a bond between two like atoms of a non-metal or metalloid to those atoms.", "The values leave out spin–orbit coupling.", "The remaining notes are on the crystal's structure and ground state.", "Without spin–orbit coupling, the gap in r²SCAN+rVV10 of a compound of Pb, Bi or Po can be far wider than the real one, as it is in PbTe and Bi₂Te₃.", "With spin–orbit coupling a gap in r²SCAN+rVV10 is usually too narrow, so it needn't be nearer the real one than the gap without."], "structure": {"cell": {"a": 7.001, "b": 12.124, "c": 7.665, "beta": 107.79}, "sites": [["K", "2a", 0, 0, 0], ["K", "4g", 0, 0.3285, 0], ["Bi", "4h", 0, 0.166, 0.5], ["In", "2d", 0, 0.5, 0.5], ["S", "4i", 0.2537, 0, 0.7084], ["S", "8j", 0.227, 0.3419, 0.7069]], "relaxed_in": "r²SCAN+rVV10", "starting_structure": "a calculated one from the Alexandria database"}, "values": {"mean_charges_e": {"K": 0.8, "Bi": 1.38, "In": 1.45, "S": -1.1}, "mean_basin_volumes_Å3": {"K": 20.8, "Bi": 22.1, "In": 15.6, "S": 31.2}}, "ground_state": {"method": "r²SCAN+rVV10", "program": "our DFT code", "energy_above_hull_meV_per_atom": 12, "magnetic_order": "none"}, "run_times": {"this_property": ["Our DFT code, r²SCAN+rVV10 single point with Bader charges (12 atoms, 135 k-points): 9 s on 16 vCPUs (AMD EPYC)."]}}